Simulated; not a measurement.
{"formula": "C15H18N2", "space_group": "P-1", "property": "electric field gradients and quadrupole couplings", "method": {"name": "r²SCAN+rVV10", "program": "dft", "known_error": "In our tests on 74 crystals, 83 quadrupole couplings of various elements lay typically 10% from the measured ones, and within 25% four times in five, though small ones can be far off."}, "notes": ["The gradients are for atoms at rest. Vzz is the tensor's principal value of largest size. A coupling is the size of eQVzz/h, for the isotope's tabulated quadrupole moment Q (Stone, IAEA, INDC(NDS)-0833, 2021). A site's number counts its element's sites in the structure's order.", "Our tests had no ²H, and no ¹⁴N in a molecule. Where water or a CH₃, NH₃ or NH₄ group turns, a measured coupling is an average, and can be far smaller.", "The remaining notes are on the crystal's structure and ground state.", "In a crystal of molecules, the gap in r²SCAN+rVV10 was typically 35 to 45% narrower than by G₀W₀ in our tests."], "caution": "Some of these results are doubtful; see the notes after them.", "structure": {"cell": {"a": 7.258, "b": 7.995, "c": 10.759, "alpha": 81.4, "beta": 77.14, "gamma": 86.98}, "sites": [["C", "2i", 0.0125, 0.2333, 0.4699], ["C", "2i", 0.0273, 0.5249, 0.6823], ["C", "2i", 0.0913, 0.3525, 0.3644], ["C", "2i", 0.1772, 0.7506, 0.4752], ["C", "2i", 0.1961, 0.9301, 0.1273], ["C", "2i", 0.2203, 0.52, 0.6219], ["C", "2i", 0.2209, 0.2277, 0.0084], ["C", "2i", 0.2357, 0.0541, 0.0059], ["C", "2i", 0.2485, 0.5301, 0.9073], ["C", "2i", 0.2578, 0.3449, 0.8965], ["C", "2i", 0.2987, 0.3499, 0.3066], ["C", "2i", 0.2897, 0.9984, 0.8863], ["C", "2i", 0.3061, 0.2853, 0.7765], ["C", "2i", 0.3242, 0.11, 0.7717], ["C", "2i", 0.3803, 0.0401, 0.6467], ["H", "2i", 0.0285, 0.5722, 0.2385], ["H", "2i", 0.098, 0.134, 0.5105], ["H", "2i", 0.1063, 0.5844, 0.9102], ["H", "2i", 0.0923, 0.8383, 0.1224], ["H", "2i", 0.1386, 0.9938, 0.211], ["H", "2i", 0.1808, 0.2746, 0.1005], ["H", "2i", 0.2412, 0.8371, 0.3906], ["H", "2i", 0.2893, 0.5515, 0.9954], ["H", "2i", 0.3025, 0.8635, 0.8817], ["H", "2i", 0.3393, 0.4623, 0.2364], ["H", "2i", 0.2912, 0.9343, 0.6459], ["H", "2i", 0.3724, 0.1358, 0.5647], ["H", "2i", 0.3251, 0.8603, 0.1425], ["H", "2i", 0.3403, 0.2385, 0.2579], ["H", "2i", 0.3419, 0.6013, 0.8252], ["H", "2i", 0.3811, 0.3452, 0.3807], ["H", "2i", 0.471, 0.3897, 0.5964], ["H", "2i", 0.4743, 1.0092, 0.3684], ["N", "2i", 0.2935, 0.6319, 0.5182], ["N", "2i", 0.3438, 0.3999, 0.6611]], "relaxed_in": "r²SCAN+rVV10", "starting_structure": "a measured one from the Crystallography Open Database"}, "values": {"sites": {"C1": {"Vzz_1e21_V_per_m2": 1.69, "asymmetry": 0.3}, "C2": {"Vzz_1e21_V_per_m2": 1.46, "asymmetry": 0.46}, "C3": {"Vzz_1e21_V_per_m2": 3.74, "asymmetry": 0.25}, "C4": {"Vzz_1e21_V_per_m2": 2.92, "asymmetry": 0.65}, "C5": {"Vzz_1e21_V_per_m2": 0.62, "asymmetry": 0.15}, "C6": {"Vzz_1e21_V_per_m2": 2.28, "asymmetry": 0.9}, "C7": {"Vzz_1e21_V_per_m2": 2.22, "asymmetry": 0.33}, "C8": {"Vzz_1e21_V_per_m2": 2.97, "asymmetry": 0.35}, "C9": {"Vzz_1e21_V_per_m2": 0.71, "asymmetry": 0.27}, "C10": {"Vzz_1e21_V_per_m2": 2.6, "asymmetry": 0.39}, "C11": {"Vzz_1e21_V_per_m2": 0.64, "asymmetry": 0.44}, "C12": {"Vzz_1e21_V_per_m2": 2.2, "asymmetry": 0.31}, "C13": {"Vzz_1e21_V_per_m2": -2.32, "asymmetry": 0.35}, "C14": {"Vzz_1e21_V_per_m2": 2.64, "asymmetry": 0.39}, "C15": {"Vzz_1e21_V_per_m2": 0.64, "asymmetry": 0.73}, "H1": {"Vzz_1e21_V_per_m2": 2.9, "asymmetry": 0.09, "isotope": "2H", "quadrupole_coupling_size_MHz": 0.2, "highest_NQR_line_MHz": 0.154}, "H2": {"Vzz_1e21_V_per_m2": 2.93, "asymmetry": 0.09, "isotope": "2H", "quadrupole_coupling_size_MHz": 0.202, "highest_NQR_line_MHz": 0.156}, "H3": {"Vzz_1e21_V_per_m2": 2.77, "asymmetry": 0.03, "isotope": "2H", "quadrupole_coupling_size_MHz": 0.191, "highest_NQR_line_MHz": 0.145}, "H4": {"Vzz_1e21_V_per_m2": 2.78, "asymmetry": 0.03, "isotope": "2H", "quadrupole_coupling_size_MHz": 0.192, "highest_NQR_line_MHz": 0.146}, "H5": {"Vzz_1e21_V_per_m2": 2.8, "asymmetry": 0.04, "isotope": "2H", "quadrupole_coupling_size_MHz": 0.194, "highest_NQR_line_MHz": 0.147}, "H6": {"Vzz_1e21_V_per_m2": 2.88, "asymmetry": 0.08, "isotope": "2H", "quadrupole_coupling_size_MHz": 0.199, "highest_NQR_line_MHz": 0.153}, "H7": {"Vzz_1e21_V_per_m2": 2.83, "asymmetry": 0.07, "isotope": "2H", "quadrupole_coupling_size_MHz": 0.196, "highest_NQR_line_MHz": 0.15}, "H8": {"Vzz_1e21_V_per_m2": 2.8, "asymmetry": 0.04, "isotope": "2H", "quadrupole_coupling_size_MHz": 0.194, "highest_NQR_line_MHz": 0.147}, "H9": {"Vzz_1e21_V_per_m2": 2.89, "asymmetry": 0.08, "isotope": "2H", "quadrupole_coupling_size_MHz": 0.2, "highest_NQR_line_MHz": 0.154}, "H10": {"Vzz_1e21_V_per_m2": 2.8, "asymmetry": 0.04, "isotope": "2H", "quadrupole_coupling_size_MHz": 0.194, "highest_NQR_line_MHz": 0.147}, "H11": {"Vzz_1e21_V_per_m2": 2.77, "asymmetry": 0.03, "isotope": "2H", "quadrupole_coupling_size_MHz": 0.191, "highest_NQR_line_MHz": 0.145}, "H12": {"Vzz_1e21_V_per_m2": 2.84, "asymmetry": 0.03, "isotope": "2H", "quadrupole_coupling_size_MHz": 0.196, "highest_NQR_line_MHz": 0.149}, "H13": {"Vzz_1e21_V_per_m2": 2.74, "asymmetry": 0.03, "isotope": "2H", "quadrupole_coupling_size_MHz": 0.19, "highest_NQR_line_MHz": 0.143}, "H14": {"Vzz_1e21_V_per_m2": 2.77, "asymmetry": 0.02, "isotope": "2H", "quadrupole_coupling_size_MHz": 0.191, "highest_NQR_line_MHz": 0.145}, "H15": {"Vzz_1e21_V_per_m2": 2.82, "asymmetry": 0.03, "isotope": "2H", "quadrupole_coupling_size_MHz": 0.195, "highest_NQR_line_MHz": 0.148}, "H16": {"Vzz_1e21_V_per_m2": 2.75, "asymmetry": 0.03, "isotope": "2H", "quadrupole_coupling_size_MHz": 0.19, "highest_NQR_line_MHz": 0.144}, "H17": {"Vzz_1e21_V_per_m2": 2.62, "asymmetry": 0.25, "isotope": "2H", "quadrupole_coupling_size_MHz": 0.181, "highest_NQR_line_MHz": 0.147}, "H18": {"Vzz_1e21_V_per_m2": 2.82, "asymmetry": 0.02, "isotope": "2H", "quadrupole_coupling_size_MHz": 0.195, "highest_NQR_line_MHz": 0.147}, "N1": {"Vzz_1e21_V_per_m2": -7.37, "asymmetry": 0.22, "Vzz_axis": "at 57° to its shortest bond (to C)", "isotope": "14N", "quadrupole_coupling_size_MHz": 3.64, "highest_NQR_line_MHz": 2.93}, "N2": {"Vzz_1e21_V_per_m2": -8.88, "asymmetry": 0.38, "Vzz_axis": "at 88° to the line to its nearest atom, an H", "isotope": "14N", "quadrupole_coupling_size_MHz": 4.39, "highest_NQR_line_MHz": 3.7}}}, "ground_state": {"method": "r²SCAN+rVV10", "program": "dft", "energy_above_hull_meV_per_atom": 115, "magnetic_order": "none"}, "notes_on_the_results": {"notes": ["By Löwdin's projections, N1's p orbital along the axis of Vzz holds 1.57 electrons, and the two across it 1.20 each on average; N2's p orbital along the axis of Vzz holds 1.65 electrons, and the two across it 1.23 each on average. These counts move charge from anions to cations, so they compare only between sites with like neighbours, and to about 0.03 electron. In our tests such counts followed large changes of a gradient, but not always those of about 10%.", "Where the asymmetry is near 1, Vzz's sign and axis say little.", "The remaining notes are on the crystal's structure and ground state.", "Its volume ends 7% smaller than in the measured structure from which it began. The calculation leaves out thermal and zero-point expansion."]}, "run_times": {"this_property": ["r²SCAN+rVV10 single point with electric field gradients (70 atoms, 72 k-points): 26 s on 16 vCPUs (AMD EPYC).", "r²SCAN+rVV10 single point (70 atoms, 72 k-points): 42 s on 16 vCPUs (AMD EPYC).", "Together these used 18 vCPU-minutes."]}}